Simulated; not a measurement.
{"formula": "Sr2LaGaO5", "space_group": "Fmmm", "property": "point defect", "of": {"defect": "Zr on La's site"}, "method": {"name": "r²SCAN supercell at one k-point, searched from several starting structures in PBEsol, relaxed in VASP, given its energies by single points in our DFT code, corrected for its size, and set against HSE06's band edges", "program": "VASP 6.6.1 for the supercells' structures, with our DFT code for their energies, our DFT code for the band edges and the permittivity, and pydefect 0.10.1 for the correction", "known_error": "Twenty donors' levels were 0.15 eV from measured ones on average, but the seven deeper than 0.1 eV were 0.4 off and the worst 1.4; formation energies were 0.5 eV off for Schottky and Frenkel pairs, nearly all in halides, and a like calculation of neutral oxygen vacancies was 0.8 eV off. All those tests but the oxygen vacancies' had VASP's energies for the supercells, and not our DFT code's. The cells weren't relaxed again in our DFT code, which would usually change the energies only slightly."}, "notes": ["Charges from +1 to −1 were calculated, in a supercell of 72 atoms whose images lie 9.7 Å apart. There, at one mean-value k-point, away from Γ, VASP relaxed twelve defect structures with PBEsol, and then, with r²SCAN, the best at each charge that the defect held. A relaxation stops, often at its first step in the second functional, once it is predicted to gain under 4 meV more in the first or 8 meV in the second, and that gain is counted. One that runs out of steps may have up to 50 meV left. The size correction (after Kumagai and Oba) uses a static permittivity of 36 to 53 by axis.", "Each charge's spin was chosen at a k-point that splits degenerate levels, and in PBEsol unless another came close there, so a higher one may be the true one. Only the nearest neighbours are listed, so longer bonds may be left out. HSE06 often makes so wide a gap too narrow, by a few tenths of an eV or, in the widest, by over 2 eV, so levels may lie further from one edge or both than is given, and one just inside the true gap may be missed. The edges' error also passes into the formation energies of charged states, and of those with a shallow or localised carrier.", "The remaining notes are on the crystal's structure and ground state.", "The gap in r²SCAN is typically 20 to 30% too narrow, by our tests."], "caution": "Some of these results are doubtful; see the notes after them.", "structure": {"cell": {"a": 9.583, "b": 9.702, "c": 11.353}, "sites": [["Sr", "8f", 0.25, 0.25, 0.25], ["Sr", "8g", 0.1734, 0, 0], ["La", "8h", 0, 0.3208, 0], ["Ga", "8i", 0, 0, 0.2486], ["O", "8e", 0.25, 0.25, 0], ["O", "16m", 0, 0.1474, 0.1463], ["O", "16n", 0.1429, 0, 0.356]], "relaxed_in": "r²SCAN", "starting_structure": "a calculated one from the Materials Project"}, "values": {"host_band_gap_eV": 4.99, "stable_charges": null, "transition_levels": [{"charges": "+1/0", "above_valence_band_eV": null, "below_conduction_band_eV": null}, {"charges": "0/-1", "above_valence_band_eV": null, "below_conduction_band_eV": null}], "formation_energy_with_fermi_level_at_valence_band_top_eV": {"+1": -1.57, "0": null, "-1": 6.35}, "formation_energy_with_fermi_level_in_mid_gap_eV": 0.92, "growth_for_these_energies": {"favours_the_defect": "most", "chemical_potentials_from_elements_at_0_K_eV": {"Zr": -4.44, "La": -3.59}, "in_equilibrium_with": ["solid SrO from the Materials Project", "solid SrLaGaO₄ from the Materials Project", "solid SrGa₄ from the Materials Project", "solid Sr₄Ga₂O₇ (structure by analogy)", "solid SrZrO₃ from the Materials Project"]}, "unpaired_electrons": {"+1": 0, "0": 1, "-1": 0}}, "ground_state": {"method": "r²SCAN", "program": "our DFT code", "energy_above_hull_meV_per_atom": 4, "magnetic_order": "none"}, "notes_on_the_results": {"notes": ["Aligned by the mean electrostatic potential, HSE06's valence-band top lies 0.73 eV below r²SCAN's, and its conduction-band bottom 0.28 eV above r²SCAN's, whose gap is 3.98 eV with the supercell's settings. Unless it is said below, a deep level stays put while those edges move, so its depth changes by that edge's shift.", "The formation energies and levels are from single points in our DFT code with r²SCAN, at the same k-point, on the structures that VASP relaxed: the perfect cell's and the defect's at charges of +1, 0 and −1, and also as the trapped electron distorts it. The elements' energies are our DFT code's too, as the chemical potentials are. The structures, the spins, the orbitals that decide which states count and the relaxation that follows a capture are VASP's. So are r²SCAN's own gap and band edges above.", "The charges' crossing (+1/−1) lies 3.96 eV above the valence-band top.", "At a charge of +1, it has 6 O at 2.01 to 2.20 Å, where La had 8 O at 2.36 to 2.75 Å (of which 2 O are now 3.50 to 3.64 Å away), and lies 0.5 Å off the site, and one O atom has moved 0.8 Å towards the defect's site. At a charge of −1, it has 6 O at 2.01 to 2.21 Å, where La had 8 O at 2.36 to 2.75 Å (of which 2 O are now 3.50 to 3.58 Å away), and lies 0.5 Å off the site, and one O atom has moved 1.4 Å towards the defect's site. At a charge of 0 the defect has the localised electron. 72% of its orbital is on one Zr, with 10% on one La nearby. The Zr's 6 bonds to O, of 2.01 to 2.20 Å, lengthen by between 0.04 and 0.15 Å.", "These energies put the crystal 4 meV per atom above its competing phases of other formulas, which is within the functional's error, so it is taken as level with them, which narrows the chemical potentials' range or fixes them.", "The following capture's numbers are only for information, and aren't settled, since the energy of one of its two charges isn't. At a charge of 0 the defect can capture a hole from the valence-band top, which frees 3.85 eV. The atoms then move, by 3.8 amu^½ Å in mass-weighted distance, and give 1.11 eV to phonons, so the emission peaks at 2.74 eV. Of that relaxation, 0.44 eV is the correction for the cell's size, mostly for the ions' polarisation beyond it. The motion and its forces are only those within the cell. By the forces that set off that motion, the phonons' mean energy is 58 meV, and so the Huang–Rhys factor is 19. That makes the band 0.60 eV wide at half its height in the cold, and 0.66 eV at 300 K. The two states' parabolas cross 1.7 eV up, which is the classical barrier to capture without light. Any error in HSE06's gap passes into these energies.", "Where Zr has a partly filled d or f shell, its levels are less sure, since r²SCAN misplaces such a shell. Much of the conduction-band bottom lies on La, whose 4f levels r²SCAN misplaces, so the defect's levels are less sure than usual.", "At a charge of 0 the electron settles deeply on Zr, whose empty d levels r²SCAN may put far too low, so that charge's energy and levels aren't settled.", "These numbers aren't settled, and are only for information. The charges that came out stable are +1, 0 and −1. With the Fermi level at the valence-band top, the formation energy came out at 2.28 eV at a charge of 0. A localised carrier's energy is from an orbital of the distorted cell without it, and moves with its band edge from r²SCAN to HSE06. Counted from the valence-band top, the runs put the level (+1/0) at 3.85 eV and the level (0/−1) at 4.08 eV.", "O₂ is taken as no richer than at 1000 K and 1 bar, and all else is at 0 K. With the Fermi level less than 1.57 eV above the valence-band top its energy is below zero, so it would form until it had pushed the Fermi level back."]}, "run_times": {"this_property": ["Our DFT code, r²SCAN single point (18 atoms, 32 k-points): 14 s on 4 vCPUs (Intel Xeon).", "Our DFT code, HSE06 single point with band energies (18 atoms, 3×3×3 k-mesh, bands at 2 k-points): 72 s on 16 vCPUs (Intel Xeon).", "Our DFT code, r²SCAN single point with band energies (18 atoms, 75 k-points, bands at 4 k-points): 26 s on 4 vCPUs (Intel Xeon).", "Our DFT code, r²SCAN DFPT Γ-point phonons, permittivity and Born charges with their ground state (18 atoms, 32 k-points, further k-points of its own for the field's response): 35 s on 16 vCPUs (AMD EPYC).", "pydefect, finite-size charge corrections, 16 runs: 2 to 3 s each on 4 vCPUs, summing to 35 s.", "Our DFT code, r²SCAN single point, 5 runs (72 atoms, 1 k-point): from 32 s (charged cell) to 78 s (spin-polarised) on 4 vCPUs (Intel Xeon), summing to 3.8 min.", "Our DFT code, r²SCAN single point with band energies (18 atoms, 75 k-points, bands at 14 k-points): 28 s on 4 vCPUs (Intel Xeon).", "Its runs, timed or not, include those on the perfect crystal, and any on an element, but not those behind its hull of competing phases."]}}